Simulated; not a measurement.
{"formula": "Sc2Ti4N3S3", "space_group": "C2/c", "property": "band gap", "method": {"name": "HSE06, without phonons or spin–orbit coupling", "program": "dft", "known_error": "In our tests HSE06 closed several narrow gaps, of up to 0.3 eV, and an optical one of 0.75 eV. A zero can also be false where the real crystal has a lower symmetry."}, "notes": ["The calculation keeps the crystal's symmetry, so it could miss a gap that needs orbitals or charges to order, or atoms to pair."], "values": {"band_gap_eV": 0.0}, "structure": {"cell": {"a": 9.71, "b": 5.623, "c": 11.718, "beta": 105.93}, "sites": [["Sc", "8f", 0.0477, 0.082, 0.896], ["Ti", "8f", 0.1145, 0.4171, 0.0927], ["Ti", "8f", 0.219, 0.4171, 0.4073], ["N", "4c", 0.25, 0.25, 0], ["N", "8f", 0.0841, 0.252, 0.5001], ["S", "4e", 0, 0.5693, 0.25], ["S", "8f", 0.1741, 0.0916, 0.2502]], "relaxed_in": "r²SCAN", "starting_structure": "a calculated one from the Open Quantum Materials Database"}, "ground_state": {"method": "r²SCAN", "program": "dft", "energy_above_hull_meV_per_atom": 111, "band_gap_eV": 0.0, "magnetic_order": "none"}, "run_times": {"this_property": ["HSE06 single point with band energies (24 atoms, 50 k-points, bands at 11 k-points): 1.7 min on 16 vCPUs (Intel Xeon).", "HSE06 single point (24 atoms, 50 k-points): 21 s on 16 vCPUs (AMD EPYC).", "Together these used 33 vCPU-minutes."]}}